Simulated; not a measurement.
{"material": "Ti₃Pt₅ on AlN(000-1)", "family": "contacts to nitride semiconductors", "design": {"semiconductor": "AlN", "face": "(000-1)", "contact": "Ti3Pt5"}, "name": "Ti₃Pt₅ on AlN(000-1)", "semiconductor": "AlN", "semiconductor_face": "(000-1)", "contact": "Ti3Pt5", "contact_structure": "relaxed from COD 1522192", "contact_space_group": "Ibam", "spin": "none, so any magnetic order is left out", "terminating_element": null, "segregated_element": null, "method": "Periodic cells of alternating semiconductor and contact, each with two interfaces and its own orientation of the contact, which takes the strain. The learned potential PET-MAD chose each cell's endings and arrangement. Our DFT code then relaxed all but the semiconductor's middle in r²SCAN (PAW, 480 eV). A barrier joins r²SCAN's Fermi level to the bulk's HSE06 band edges through the electrostatic potential in that middle, with spin–orbit coupling in the valence edge. It is the named face's, and the interface energy is the mean of that face's and the opposite one's. The interface energy is against the bulk semiconductor and the strained contact, whose strain energy is the learned potential's, at the chemical potentials given, which are in the middle of any range that is left free, and against the pure element for any added atoms. That with no reservoir has each cell at the potentials that favour it least, of those that the two crystals allow. A relaxation has settled once its forces are under 0.12 eV/Å and the next step promises under 0.03 eV, or once they are under 0.35 eV/Å and two steps have gained under 0.03 eV.", "check_against_measurements": {"summary": "This method failed its comparison with measurements on such contacts. Against published electron barriers of 13 contacts on GaN and AlN, it was 1.16 eV off (root mean square), though studies of n-type and p-type layers differ by more than that among themselves. Within one study, the difference between two contacts was 1.00 eV off, which is worse than the 0.42 eV of predicting none. AlGaN₂, BN, most compounds and interface energies are unchecked. That comparison came before the search was made to favour stoichiometric faces, and a rerun of most of its cases was still worse than predicting none. The calculated gaps of GaN and AlN are 3.15 and 5.61 eV, against a measured 3.43 (Liu et al., MRS Proceedings) and 6.02 (Physical Review B 82, 075208, 2010). So these values are this method's, and aren't known to be a real contact's.", "properties": {}}, "notes": ["with one cell, the barrier is that of the arrangement found, and another search could give a different one", "on this polar face the barrier is rough, as the potential's slope in the semiconductor's middle is followed in a straight line to the face", "every interface is clean and at 0 K; the search lets the outer 3 to 4 Å of each crystal mix, which for a reactive metal can take up most or all of the contact, as that may be only 11 Å thick", "the search is short and can miss the lowest arrangement, and the barriers have no image lowering or band bending", "the k-mesh is shifted to leave out the zone's centre, so states at a band's very edge aren't sampled; a negative barrier means that the Fermi level lies in the band, and its size is rough", "VASP supplied the band edges' small steps from the k-mesh to the true extrema, and the spin–orbit shift", "in choosing the cells, any more or less N than a stoichiometric face has was priced at whichever end of the semiconductor's range of chemical potentials favours it least", "the search could add or remove outer atoms, so the element that meets the contact needn't be the one that usually ends this face"], "electron_barrier_eV": 2.58, "hole_barrier_eV": 3.03, "hse06_band_gap_eV": 5.61, "interface_energy_J_per_m2": 2.25, "interface_energy_with_no_reservoir_J_per_m2": 2.25, "values_are": "means over the cells", "cells_without_a_result": 0, "barrier_standard_error_eV": 0.27, "barrier_standard_error_is": "from the 0.27 eV by which such a contact's cells usually scatter", "chemical_potentials_against_the_elements_eV": {"Al": -1.63, "N": -1.63, "Ti": -1.37, "Pt": -0.82}, "cells": [{"contact_face": "(031)", "contact_strains_percent": [3.5, -1.3], "area_angstrom2": 75.2, "formula": "Al81N81Pt40Ti24", "electron_barrier_eV": 2.58, "hole_barrier_eV": 3.03, "interface_energy_J_per_m2": 2.25, "rough_electron_barrier_at_the_opposite_face_eV": 3.04, "k_mesh": [6, 2, 1], "largest_force_eV_per_angstrom": 0.105, "relaxation_settled": true, "thickest_mixed_layer_angstrom": 0.0, "contact_atoms": 64, "contact_atoms_over_3.6_angstrom_from_the_semiconductors": 43, "structure_from_the_learned_potential": {"lattice_angstrom": [[4.659, 2.69, 0.0], [-9.318, 10.759, 0.0], [5.296, -3.552, 36.496]], "species": ["Pt", "Pt", "Ti", "Ti", "Pt", "Ti", "Ti", "Pt", "Pt", "Ti", "Pt", "Pt", "Pt", "Pt", "Pt", "Pt", "Al", "Al", "Al", "Al", "Al", "Al", "Al", "Al", "Al", "N", "N", "N", "N", "N", "N", "N", "N", "N", "Al", "Al", "Al", "Al", "Al", "Al", "Al", "Al", "Al", "N", "N", "N", "N", "N", "N", "N", "N", "N", "Al", "Al", "Al", "Al", "Al", "Al", "Al", "Al", "Al", "N", "N", "N", "N", "N", "N", "N", "N", "N", "Al", "Al", "Al", "Al", "Al", "Al", "Al", "Al", "Al", "N", "N", "N", "N", "N", "N", "N", "N", "N", "Al", "Al", "Al", "Al", "Al", "Al", "Al", "Al", "Al", "N", "N", "N", "N", "N", "N", "N", "N", "N", "Al", "Al", "Al", "Al", "Al", "Al", "Al", "Al", "Al", "N", "N", "N", "N", "N", "N", "N", "N", "N", "Al", "Al", "Al", "Al", "Al", "Al", "Al", "Al", "Al", "N", "N", "N", "N", "N", "N", "N", "N", "N", "Al", "Al", "Al", "Al", "Al", "Al", "Al", "Al", "Al", "N", "N", "N", "N", "N", "N", "N", "N", "N", "Al", "Al", "Al", "Al", "Al", "Al", "Al", "Al", "Al", "N", "N", "N", "N", "N", "N", "N", "N", "N", "Ti", "Ti", "Ti", "Pt", "Ti", "Pt", "Pt", "Pt", "Pt", "Ti", "Pt", "Ti", "Pt", "Ti", "Pt", "Pt", "Ti", "Pt", "Pt", "Ti", "Pt", "Pt", "Ti", "Pt", "Ti", "Pt", "Pt", "Ti", "Pt", "Ti", "Pt", "Pt", "Ti", "Pt", "Pt", "Ti", "Pt", "Pt", "Ti", "Pt", "Ti", "Pt", "Pt", "Ti", "Pt", "Ti", "Pt", "Pt"], "cartesian_positions_angstrom": [[0.2, 5.857, -14.846], [-2.132, 4.539, -14.891], [2.713, 4.604, -14.781], [-4.444, 5.895, -14.524], [-2.402, 7.872, -13.978], [-4.836, 9.103, -13.586], [-7.77, 10.503, -13.183], [-2.888, 10.708, -12.994], [1.889, 2.777, -12.878], [-0.394, 4.102, -12.91], [-5.462, 11.566, -12.803], [-0.373, 1.303, -12.649], [1.92, 5.576, -12.513], [-2.757, 5.641, -12.491], [-5.286, 6.952, -12.374], [-0.433, 6.882, -12.329], [-3.066, 10.756, -10.431], [-6.165, 10.81, -10.353], [1.541, 2.692, -10.362], [-0.048, 0.044, -10.361], [-1.506, 8.011, -10.247], [-1.584, 2.635, -10.272], [-4.64, 8.025, -10.211], [-0.003, 5.459, -10.186], [-3.135, 5.351, -10.104], [-3.079, 8.956, -9.758], [-0.026, 3.606, -9.756], [-6.191, 9.001, -9.758], [-4.609, 11.682, -9.759], [-7.761, 11.648, -9.755], [3.078, 3.556, -9.643], [1.566, 6.25, -9.553], [-4.677, 6.263, -9.544], [-1.577, 6.265, -9.535], [-4.641, 11.666, -7.819], [-6.212, 8.987, -7.809], [-3.096, 8.977, -7.79], [-7.765, 11.656, -7.809], [-0.007, 3.581, -7.775], [3.103, 3.571, -7.751], [-4.672, 6.278, -7.664], [1.558, 6.258, -7.668], [-1.561, 6.274, -7.653], [-3.095, 10.768, -7.223], [-6.201, 10.775, -7.228], [-4.659, 8.1, -7.195], [1.541, 2.68, -7.199], [-9.304, 10.752, -7.203], [-1.535, 2.673, -7.16], [-0.004, 5.355, -7.14], [-1.577, 8.079, -7.136], [-3.118, 5.37, -7.116], [-6.208, 10.765, -5.298], [-4.662, 8.091, -5.275], [-3.105, 10.767, -5.294], [-3.11, 5.377, -5.228], [-1.565, 8.079, -5.241], [-1.54, 2.677, -5.257], [0.002, 5.364, -5.242], [0.008, -0.005, -5.287], [1.552, 2.68, -5.281], [1.557, 0.891, -4.694], [-6.218, 8.974, -4.697], [-4.657, 11.654, -4.698], [-4.664, 6.291, -4.684], [-3.114, 8.979, -4.682], [-3.101, 3.576, -4.678], [-1.55, 6.278, -4.676], [3.107, 3.573, -4.692], [0.005, 3.575, -4.675], [1.553, 0.897, -2.781], [-6.212, 8.966, -2.781], [-4.659, 11.656, -2.781], [-4.659, 6.276, -2.781], [-3.106, 8.966, -2.781], [-3.106, 3.586, -2.781], [-1.553, 6.276, -2.781], [3.106, 3.586, -2.781], [0.0, 3.586, -2.781], [-6.212, 10.759, -2.193], [-4.659, 8.069, -2.193], [-3.106, 10.759, -2.193], [-3.106, 5.38, -2.193], [-1.553, 8.069, -2.193], [-1.553, 2.69, -2.193], [0.0, 5.38, -2.193], [0.0, 0.0, -2.193], [1.553, 2.69, -2.193], [-6.212, 10.759, -0.294], [-4.659, 8.069, -0.294], [-3.106, 10.759, -0.294], [-3.106, 5.38, -0.294], [-1.553, 8.069, -0.294], [-1.553, 2.69, -0.294], [0.0, 5.38, -0.294], [0.0, 0.0, -0.294], [1.553, 2.69, -0.294], [1.553, 0.897, 0.294], [-6.212, 8.966, 0.294], [-4.659, 11.656, 0.294], [-4.659, 6.276, 0.294], [-3.106, 8.966, 0.294], [-3.106, 3.586, 0.294], [-1.553, 6.276, 0.294], [3.106, 3.586, 0.294], [0.0, 3.586, 0.294], [1.553, 0.897, 2.193], [-6.212, 8.966, 2.193], [-4.659, 11.656, 2.193], [-4.659, 6.276, 2.193], [-3.106, 8.966, 2.193], [-3.106, 3.586, 2.193], [-1.553, 6.276, 2.193], [3.106, 3.586, 2.193], [0.0, 3.586, 2.193], [-6.212, 10.759, 2.781], [-4.659, 8.069, 2.781], [-3.106, 10.759, 2.781], [-3.106, 5.38, 2.781], [-1.553, 8.069, 2.781], [-1.553, 2.69, 2.781], [0.0, 5.38, 2.781], [0.0, 0.0, 2.781], [1.553, 2.69, 2.781], [-6.214, 10.757, 4.684], [-4.663, 8.076, 4.672], [-3.113, 10.758, 4.687], [-3.103, 5.387, 4.661], [-1.558, 8.08, 4.664], [-1.542, 2.679, 4.661], [0.01, 5.377, 4.657], [0.0, -0.004, 4.678], [1.558, 2.685, 4.677], [1.547, 0.896, 5.296], [-6.217, 8.962, 5.297], [-4.667, 11.659, 5.304], [-4.662, 6.28, 5.267], [-3.113, 8.96, 5.301], [-3.09, 3.585, 5.25], [-1.538, 6.28, 5.245], [3.108, 3.584, 5.303], [-0.001, 3.585, 5.279], [-1.516, 6.301, 7.104], [-3.056, 3.594, 7.106], [-4.674, 6.294, 7.141], [0.002, 3.582, 7.154], [-7.779, 11.648, 7.187], [3.114, 3.569, 7.196], [-6.232, 8.95, 7.191], [-4.675, 11.66, 7.203], [-3.133, 8.951, 7.201], [-3.073, 5.402, 7.674], [0.052, 5.402, 7.723], [-1.542, 8.054, 7.771], [-6.235, 10.746, 7.798], [1.529, 2.697, 7.793], [-3.132, 10.747, 7.796], [-1.546, 2.682, 7.813], [0.005, 0.008, 7.852], [-4.69, 8.047, 7.834], [-3.063, 5.472, 9.491], [0.197, 5.483, 9.551], [-1.549, 8.052, 9.658], [-6.236, 10.732, 9.674], [1.484, 2.737, 9.663], [-1.557, 2.591, 9.702], [-3.19, 10.717, 9.679], [0.032, 0.026, 9.784], [-4.709, 8.012, 9.762], [-3.124, 8.889, 10.164], [-0.071, 3.694, 10.288], [-4.61, 6.171, 10.277], [-1.43, 6.213, 10.254], [-4.732, 11.657, 10.277], [-2.989, 3.76, 10.292], [3.05, 3.505, 10.333], [-6.296, 8.934, 10.33], [1.602, 0.984, 10.381], [-1.344, 4.644, 11.441], [0.3, 7.647, 11.948], [2.823, 1.874, 11.935], [-2.679, 9.087, 12.207], [-6.837, 9.06, 12.268], [-4.703, 11.001, 12.559], [-8.714, 11.106, 12.863], [2.626, 4.256, 13.045], [0.069, 5.603, 13.521], [0.266, 2.986, 13.59], [-2.355, 4.39, 13.701], [-1.78, 7.439, 13.926], [-4.209, 6.355, 14.264], [-4.41, 8.982, 14.251], [-2.028, 10.253, 14.468], [-6.614, 10.434, 14.519], [-4.487, 12.034, 14.941], [2.337, 2.405, 15.183], [-0.083, 1.212, 15.405], [1.967, 5.02, 15.447], [-0.553, 3.978, 15.965], [-0.225, 6.831, 16.095], [-2.63, 5.513, 16.178], [-2.824, 8.116, 16.262], [-5.266, 7.01, 16.753], [-5.022, 9.811, 16.714], [-2.772, 11.288, 16.893], [-7.237, 11.351, 17.023], [-5.079, 12.936, 17.605], [-0.656, 2.144, 17.798], [1.694, 3.524, 17.774], [-2.795, 3.654, 17.996], [-0.572, 5.217, 18.453], [-3.133, 6.428, 18.584], [-0.835, 7.835, 18.69], [-3.409, 9.069, 18.735], [-5.904, 7.868, 19.267], [-5.624, 10.654, 19.213], [-8.014, 9.446, 19.334], [1.123, 1.334, 19.462], [3.291, 3.1, 20.098], [-1.136, 3.202, 20.245], [1.128, 4.634, 20.412], [-3.4, 4.652, 20.51], [-1.189, 6.183, 21.017], [-1.328, 8.776, 21.253], [-3.783, 7.437, 21.138], [-3.508, 10.265, 21.163]]}, "structure_relaxed_in_r2scan": {"lattice_angstrom": [[4.659, 2.69, 0.0], [-9.318, 10.759, 0.0], [5.326, -3.565, 36.413]], "species": ["Pt", "Pt", "Ti", "Ti", "Pt", "Ti", "Ti", "Pt", "Pt", "Ti", "Pt", "Pt", "Pt", "Pt", "Pt", "Pt", "Al", "Al", "Al", "Al", "Al", "Al", "Al", "Al", "Al", "N", "N", "N", "N", "N", "N", "N", "N", "N", "Al", "Al", "Al", "Al", "Al", "Al", "Al", "Al", "Al", "N", "N", "N", "N", "N", "N", "N", "N", "N", "Al", "Al", "Al", "Al", "Al", "Al", "Al", "Al", "Al", "N", "N", "N", "N", "N", "N", "N", "N", "N", "Al", "Al", "Al", "Al", "Al", "Al", "Al", "Al", "Al", "N", "N", "N", "N", "N", "N", "N", "N", "N", "Al", "Al", "Al", "Al", "Al", "Al", "Al", "Al", "Al", "N", "N", "N", "N", "N", "N", "N", "N", "N", "Al", "Al", "Al", "Al", "Al", "Al", "Al", "Al", "Al", "N", "N", "N", "N", "N", "N", "N", "N", "N", "Al", "Al", "Al", "Al", "Al", "Al", "Al", "Al", "Al", "N", "N", "N", "N", "N", "N", "N", "N", "N", "Al", "Al", "Al", "Al", "Al", "Al", "Al", "Al", "Al", "N", "N", "N", "N", "N", "N", "N", "N", "N", "Al", "Al", "Al", "Al", "Al", "Al", "Al", "Al", "Al", "N", "N", "N", "N", "N", "N", "N", "N", "N", "Ti", "Ti", "Ti", "Pt", "Ti", "Pt", "Pt", "Pt", "Pt", "Ti", "Pt", "Ti", "Pt", "Ti", "Pt", "Pt", "Ti", "Pt", "Pt", "Ti", "Pt", "Pt", "Ti", "Pt", "Ti", "Pt", "Pt", "Ti", "Pt", "Ti", "Pt", "Pt", "Ti", "Pt", "Pt", "Ti", "Pt", "Pt", "Ti", "Pt", "Ti", "Pt", "Pt", "Ti", "Pt", "Ti", "Pt", "Pt"], "cartesian_positions_angstrom": [[0.127, 5.811, -14.864], [-2.176, 4.475, -14.867], [2.686, 4.54, -14.792], [-4.482, 5.846, -14.543], [-2.426, 7.784, -13.984], [-4.762, 9.013, -13.594], [-7.771, 10.469, -13.191], [-2.857, 10.664, -12.997], [1.893, 2.716, -12.883], [-0.397, 4.031, -12.906], [-5.442, 11.522, -13.079], [-0.368, 1.26, -12.656], [1.884, 5.52, -12.531], [-2.772, 5.557, -12.493], [-5.233, 6.926, -12.365], [-0.474, 6.839, -12.354], [-3.05, 10.753, -10.447], [-6.163, 10.813, -10.372], [1.533, 2.695, -10.372], [-0.04, 0.077, -10.371], [-1.504, 7.98, -10.247], [-1.605, 2.642, -10.276], [-4.632, 8.036, -10.224], [-0.016, 5.453, -10.201], [-3.121, 5.347, -10.11], [-3.069, 8.956, -9.747], [-0.036, 3.596, -9.74], [-6.183, 9.006, -9.752], [-4.605, 11.688, -9.788], [-7.745, 11.651, -9.74], [3.069, 3.56, -9.638], [1.551, 6.254, -9.539], [-4.676, 6.262, -9.562], [-1.583, 6.256, -9.505], [-4.638, 11.669, -7.85], [-6.208, 8.991, -7.824], [-3.092, 8.976, -7.805], [-7.758, 11.656, -7.821], [-0.01, 3.58, -7.791], [3.099, 3.573, -7.764], [-4.672, 6.278, -7.687], [1.553, 6.257, -7.677], [-1.563, 6.272, -7.652], [-3.094, 10.771, -7.222], [-6.193, 10.778, -7.222], [-4.657, 8.099, -7.191], [1.54, 2.679, -7.189], [-9.304, 10.753, -7.203], [-1.538, 2.674, -7.15], [-0.005, 5.352, -7.125], [-1.573, 8.083, -7.127], [-3.125, 5.371, -7.105], [-6.206, 10.767, -5.305], [-4.662, 8.092, -5.281], [-3.106, 10.769, -5.302], [-3.114, 5.377, -5.23], [-1.566, 8.082, -5.244], [-1.541, 2.678, -5.261], [0.002, 5.362, -5.243], [0.008, -0.006, -5.296], [1.55, 2.68, -5.285], [1.557, 0.891, -4.69], [-6.217, 8.975, -4.693], [-4.656, 11.655, -4.692], [-4.665, 6.293, -4.674], [-3.114, 8.982, -4.677], [-3.101, 3.578, -4.668], [-1.552, 6.279, -4.669], [3.109, 3.573, -4.686], [0.005, 3.574, -4.665], [1.553, 0.897, -2.781], [-6.212, 8.966, -2.781], [-4.659, 11.656, -2.781], [-4.659, 6.276, -2.781], [-3.106, 8.966, -2.781], [-3.106, 3.586, -2.781], [-1.553, 6.276, -2.781], [3.106, 3.586, -2.781], [0.0, 3.586, -2.781], [-6.212, 10.759, -2.193], [-4.659, 8.069, -2.193], [-3.106, 10.759, -2.193], [-3.106, 5.38, -2.193], [-1.553, 8.069, -2.193], [-1.553, 2.69, -2.193], [0.0, 5.38, -2.193], [0.0, 0.0, -2.193], [1.553, 2.69, -2.193], [-6.212, 10.759, -0.294], [-4.659, 8.069, -0.294], [-3.106, 10.759, -0.294], [-3.106, 5.38, -0.294], [-1.553, 8.069, -0.294], [-1.553, 2.69, -0.294], [0.0, 5.38, -0.294], [0.0, 0.0, -0.294], [1.553, 2.69, -0.294], [1.553, 0.897, 0.294], [-6.212, 8.966, 0.294], [-4.659, 11.656, 0.294], [-4.659, 6.276, 0.294], [-3.106, 8.966, 0.294], [-3.106, 3.586, 0.294], [-1.553, 6.276, 0.294], [3.106, 3.586, 0.294], [0.0, 3.586, 0.294], [1.553, 0.897, 2.193], [-6.212, 8.966, 2.193], [-4.659, 11.656, 2.193], [-4.659, 6.276, 2.193], [-3.106, 8.966, 2.193], [-3.106, 3.586, 2.193], [-1.553, 6.276, 2.193], [3.106, 3.586, 2.193], [0.0, 3.586, 2.193], [-6.212, 10.759, 2.781], [-4.659, 8.069, 2.781], [-3.106, 10.759, 2.781], [-3.106, 5.38, 2.781], [-1.553, 8.069, 2.781], [-1.553, 2.69, 2.781], [0.0, 5.38, 2.781], [0.0, 0.0, 2.781], [1.553, 2.69, 2.781], [-6.218, 10.763, 4.695], [-4.666, 8.078, 4.674], [-3.116, 10.762, 4.697], [-3.102, 5.387, 4.668], [-1.558, 8.081, 4.668], [-1.54, 2.677, 4.674], [0.013, 5.375, 4.665], [-0.002, -0.003, 4.693], [1.559, 2.684, 4.69], [1.544, 0.897, 5.297], [-6.216, 8.967, 5.278], [-4.67, 11.661, 5.3], [-4.66, 6.283, 5.249], [-3.113, 8.96, 5.279], [-3.089, 3.587, 5.237], [-1.535, 6.281, 5.229], [3.106, 3.583, 5.301], [0.002, 3.585, 5.271], [-1.51, 6.298, 7.1], [-3.057, 3.595, 7.111], [-4.671, 6.298, 7.135], [0.007, 3.579, 7.167], [-7.786, 11.651, 7.215], [3.111, 3.572, 7.222], [-6.227, 8.959, 7.184], [-4.68, 11.667, 7.223], [-3.128, 8.948, 7.189], [-3.074, 5.41, 7.643], [0.05, 5.402, 7.695], [-1.537, 8.056, 7.731], [-6.239, 10.744, 7.791], [1.532, 2.697, 7.8], [-3.121, 10.744, 7.744], [-1.548, 2.694, 7.78], [-0.002, 0.007, 7.85], [-4.688, 8.053, 7.798], [-3.053, 5.476, 9.478], [0.188, 5.465, 9.544], [-1.538, 8.054, 9.631], [-6.234, 10.746, 9.699], [1.501, 2.745, 9.713], [-1.554, 2.642, 9.699], [-3.17, 10.702, 9.631], [-0.004, 0.013, 9.835], [-4.708, 8.009, 9.751], [-3.112, 8.884, 10.115], [-0.075, 3.702, 10.267], [-4.611, 6.175, 10.234], [-1.434, 6.239, 10.201], [-4.679, 11.618, 10.205], [-3.02, 3.765, 10.232], [3.05, 3.575, 10.302], [-6.296, 8.921, 10.303], [1.592, 0.976, 10.372], [-1.347, 4.723, 11.475], [0.333, 7.611, 11.873], [2.509, 1.635, 12.194], [-2.764, 9.046, 12.176], [-6.897, 8.99, 12.223], [-4.796, 10.936, 12.486], [-8.926, 10.986, 12.885], [2.522, 4.184, 12.972], [0.049, 5.561, 13.517], [0.159, 2.928, 13.564], [-2.373, 4.306, 13.669], [-1.773, 7.472, 13.862], [-4.171, 6.329, 14.163], [-4.457, 8.957, 14.206], [-2.03, 10.23, 14.414], [-6.719, 10.441, 14.433], [-4.492, 11.965, 14.908], [2.294, 2.377, 15.152], [-0.099, 1.15, 15.433], [1.942, 4.966, 15.422], [-0.58, 3.938, 15.914], [-0.243, 6.796, 16.062], [-2.633, 5.485, 16.1], [-2.838, 8.096, 16.211], [-5.268, 6.944, 16.675], [-5.054, 9.794, 16.608], [-2.787, 11.231, 16.853], [-7.254, 11.308, 16.997], [-5.096, 12.872, 17.551], [-0.686, 2.106, 17.739], [1.667, 3.504, 17.748], [-2.83, 3.635, 17.957], [-0.6, 5.164, 18.388], [-3.137, 6.396, 18.509], [-0.837, 7.793, 18.659], [-3.439, 9.054, 18.653], [-5.87, 7.835, 19.159], [-5.633, 10.626, 19.15], [-8.008, 9.393, 19.266], [1.083, 1.288, 19.389], [3.258, 2.983, 19.977], [-1.14, 3.129, 20.167], [1.115, 4.582, 20.339], [-3.397, 4.619, 20.459], [-1.198, 6.065, 20.967], [-1.361, 8.705, 21.096], [-3.801, 7.376, 21.087], [-3.501, 10.211, 21.1]]}}], "run_times": ["structure search with the learned potential PET-MAD (226 atoms): 1,256 s on 16 vCPUs (AMD EPYC).", "r²SCAN relaxation in our DFT code (226 atoms): 1,039 s on 16 vCPUs (AMD EPYC).", "r²SCAN single point in our DFT code (226 atoms): 1,850 s on 16 vCPUs (Intel Xeon)."]}